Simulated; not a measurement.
{"material": "CoAl(110) on Ta-ended TaN(10−12) (tungsten carbide structure)", "family": "metal films on conducting carbides and nitrides", "design": {"metal": "CoAl(110)", "substrate": "theta-TaN(10-12):Ta"}, "interface": "CoAl(110) on Ta-ended TaN(10−12) (tungsten carbide structure)", "metal_structure": "caesium chloride", "model": "A clean film on a clean face, at 0 K. It is strained to a common cell with at least six of its atoms to a layer, and never to a smaller one or a multiple of that, even where the two lattices match, so it usually meets the face at many different sites. The work of adhesion is the work to part them, or twice the metal's surface energy if that is less. The contact angle follows from it by the Young–Dupré equation.", "method": "r²SCAN+rVV10 with PAW at 450 eV, in the DFT code. The learned potential PET-MAD searched for the face's reconstruction and the film's placing, and DFT relaxed the lowest that it found, with the ceramic's lower half held and the film's outer layers rigid. There is no dipole correction. Each material's crystal and surface energy, and an insulator's band edges, were calculated once beforehand, and aren't among this design's timed runs.", "check_against_measurements": {"summary": "The work of adhesion was compared with published wetting, mostly read at second hand (Samsonov 1980, Xiao 1996, Nicholas 1998, Frage 2002, and others). Nearly all is of liquid drops, whose works were divided by 0.78, the median ratio of the liquids' measured tensions to the calculated surface energies. Only six pairs on these crystals were scored, too few for a verdict. Changes between Ag, Cu, Co and Ni on TiN were 0.89 J/m² off, against 1.68 for predicting none. The one change of substrate was 2.7 J/m² off, against a single doubtful angle for Co on ZrN, so the least change is supported only for a change of metal. On TiN and TiC, Ag, Cu, Co and Sn came out 0.5 to 1.2 J/m² too high. Pairs that reacted in the laboratory or were disputed were left out, though some are allowed here, such as Co on TiC. The angle was not scored, and the height is unchecked. Those six are all on the rock salt structure. Two that were found later, Cu on Mo₂C and Ag on Ti₂SnC, were missed by 0.1 and 0.2 J/m². The second was calculated to wet fully, so its value is just twice silver's surface energy. The other structures are unchecked, as are films of Sb, Bi and compounds.", "properties": {"work of adhesion": {"bar": "missed, with an error in a change of 1.30 J/m² where at most 0.45 was allowed, on 4 independent changes where 8 were needed", "least_change_taken_as_resolved": "1.5 J/m²"}}}, "warnings": ["This face's ending names its highest atoms, or an ionic crystal's highest cation, which needn't make up its whole outer plane.", "The film is perfectly ordered, and none of its elements is let gather at a face. Its contact angle is only formal."], "work_of_adhesion_J_per_m2": 3.75, "work_to_part_J_per_m2": 3.75, "work_to_part_before_sides_relax_J_per_m2": 4.43, "work_to_part_by_PET_MAD_J_per_m2": 3.52, "given_back_as_sides_relax_J_per_m2": {"film": 0.37, "ceramic": 0.31}, "contact_angle_degrees": 66, "metal_surface_energy_J_per_m2": 2.67, "ceramic_surface_energy_mean_of_both_faces_J_per_m2": 3.75, "first_layer_above_highest_ceramic_atom_angstrom": 2.03, "first_layer_to_nearest_ceramic_atom": {"Al–N": {"least_angstrom": 3.02, "mean_angstrom": 3.58, "film_atoms": 6, "film_atoms_near_the_least": 2, "near_means_within_angstrom": 0.35}, "Al–Ta": {"least_angstrom": 2.58, "mean_angstrom": 2.79, "film_atoms": 6, "film_atoms_near_the_least": 4, "near_means_within_angstrom": 0.35}, "Co–N": {"least_angstrom": 3.3, "mean_angstrom": 3.54, "film_atoms": 6, "film_atoms_near_the_least": 5, "near_means_within_angstrom": 0.35}, "Co–Ta": {"least_angstrom": 2.29, "mean_angstrom": 2.72, "film_atoms": 6, "film_atoms_near_the_least": 3, "near_means_within_angstrom": 0.35}}, "in_the_top_angstrom_of_a_cell_of_the_bare_face": "1 Ta and 1 N", "area_angstrom2": 68.4, "film_principal_strains": [0.0354, -0.0197], "angle_as_laid_between_film_shortest_in_plane_bond_and_face_shortest_repeat_degrees": 36.8, "k_mesh": [4, 2, 1], "crystals": ["TaN is indexed in P-6m2, with a = 2.930 Å, c = 2.880 Å, as DFT relaxed it. It started from the Crystallography Open Database's entry 1538016, which PET-MAD relaxed first.", "CoAl is indexed in Pm-3m, with a = 2.818 Å, as DFT relaxed it. It started from the Materials Project's entry mp-284, which PET-MAD relaxed first."], "structure_relaxed_by_PET_MAD": {"cell_angstrom": [[-5.214, 2.618, 0.0], [-5.259, -10.473, 0.0], [0.0, 0.0, 27.307]], "elements": ["N", "N", "N", "N", "Ta", "Ta", "Ta", "Ta", "N", "N", "N", "N", "Ta", "Ta", "Ta", "Ta", "N", "N", "N", "N", "Ta", "Ta", "Ta", "Ta", "N", "N", "N", "N", "Ta", "Ta", "Ta", "Ta", "N", "N", "N", "N", "Ta", "Ta", "Ta", "Ta", "N", "N", "N", "N", "Ta", "Ta", "Ta", "Ta", "N", "N", "N", "N", "Ta", "Ta", "Ta", "Ta", "Al", "Al", "Al", "Al", "Al", "Al", "Co", "Co", "Co", "Co", "Co", "Co", "Al", "Al", "Al", "Al", "Al", "Al", "Co", "Co", "Co", "Co", "Co", "Co", "Al", "Al", "Al", "Al", "Al", "Al", "Co", "Co", "Co", "Co", "Co", "Co", "Al", "Al", "Al", "Al", "Al", "Al", "Co", "Co", "Co", "Co", "Co", "Co"], "positions_angstrom": [[-3.777, -6.3, 5.5], [-2.462, -3.681, 5.5], [-1.148, -1.063, 5.5], [-5.092, -8.918, 5.5], [-5.296, -7.176, 6.269], [-3.981, -4.558, 6.269], [-2.666, -1.94, 6.269], [-1.351, 0.678, 6.269], [-5.852, -3.619, 6.782], [-4.537, -1.0, 6.782], [-3.222, 1.618, 6.782], [-7.166, -6.237, 6.782], [-7.77, -4.294, 7.394], [-6.456, -1.676, 7.394], [-5.141, 0.942, 7.394], [-9.085, -6.913, 7.394], [-4.557, -5.908, 8.01], [-3.243, -3.289, 8.01], [-1.928, -0.671, 8.01], [-5.872, -8.526, 8.01], [-6.497, -6.573, 8.775], [-5.182, -3.955, 8.775], [-3.867, -1.337, 8.775], [-2.552, 1.282, 8.775], [-7.12, -2.982, 9.154], [-5.805, -0.364, 9.154], [-4.491, 2.255, 9.154], [-8.435, -5.6, 9.154], [-3.857, -6.256, 10.018], [-2.544, -3.636, 10.044], [-1.232, -1.023, 10.044], [-5.174, -8.878, 10.017], [-5.783, -5.286, 10.438], [-4.458, -2.672, 10.49], [-3.15, -0.066, 10.488], [-7.104, -7.915, 10.438], [-7.748, -5.946, 11.204], [-6.415, -3.323, 11.219], [-5.102, -0.718, 11.27], [-3.796, 1.892, 11.218], [-3.181, -4.97, 11.719], [-1.868, -2.34, 11.771], [-5.802, -10.19, 11.719], [-4.485, -7.583, 11.692], [-5.144, -5.617, 12.611], [-3.821, -3.011, 12.702], [-2.494, -0.37, 12.702], [-6.454, -8.226, 12.611], [-7.061, -4.672, 12.706], [-5.746, -2.039, 12.8], [-4.424, 0.591, 12.8], [-8.358, -7.255, 12.705], [-8.859, -5.388, 13.712], [-7.501, -2.882, 13.72], [-6.216, -0.159, 13.804], [-10.054, -7.974, 13.722], [-13.249, -11.834, 15.86], [-11.574, -8.488, 15.858], [-15.096, -15.369, 16.046], [-10.64, -13.265, 15.746], [-8.859, -9.727, 15.745], [-12.325, -16.762, 15.759], [-12.86, -14.364, 15.882], [-11.026, -10.852, 16.047], [-9.309, -7.287, 15.882], [-15.18, -13.055, 15.12], [-13.715, -9.507, 15.63], [-11.74, -6.214, 15.107], [-14.129, -13.651, 17.82], [-12.405, -10.164, 17.852], [-10.639, -6.699, 17.821], [-11.494, -14.995, 17.772], [-9.707, -11.519, 17.84], [-7.987, -8.009, 17.774], [-11.934, -12.596, 17.844], [-10.174, -9.088, 17.843], [-13.681, -16.08, 17.887], [-14.556, -11.27, 17.83], [-12.803, -7.778, 17.831], [-16.328, -14.75, 17.907], [-13.246, -11.928, 19.815], [-11.493, -8.437, 19.815], [-14.999, -15.419, 19.815], [-10.638, -13.237, 19.815], [-8.886, -9.746, 19.815], [-12.391, -16.728, 19.815], [-12.819, -14.328, 19.815], [-11.066, -10.837, 19.815], [-9.313, -7.346, 19.815], [-15.426, -13.019, 19.815], [-13.673, -9.528, 19.815], [-11.92, -6.037, 19.815], [-14.122, -13.673, 21.807], [-12.369, -10.182, 21.807], [-10.616, -6.691, 21.807], [-11.515, -14.982, 21.807], [-9.762, -11.491, 21.807], [-8.009, -8.0, 21.807], [-11.942, -12.582, 21.807], [-10.189, -9.091, 21.807], [-13.695, -16.073, 21.807], [-14.549, -11.273, 21.807], [-12.796, -7.782, 21.807], [-16.302, -14.764, 21.807]]}, "structure_relaxed_by_DFT": {"cell_angstrom": [[-5.214, 2.618, 0.0], [-5.259, -10.473, 0.0], [0.0, 0.0, 27.307]], "elements": ["N", "N", "N", "N", "Ta", "Ta", "Ta", "Ta", "N", "N", "N", "N", "Ta", "Ta", "Ta", "Ta", "N", "N", "N", "N", "Ta", "Ta", "Ta", "Ta", "N", "N", "N", "N", "Ta", "Ta", "Ta", "Ta", "N", "N", "N", "N", "Ta", "Ta", "Ta", "Ta", "N", "N", "N", "N", "Ta", "Ta", "Ta", "Ta", "N", "N", "N", "N", "Ta", "Ta", "Ta", "Ta", "Al", "Al", "Al", "Al", "Al", "Al", "Co", "Co", "Co", "Co", "Co", "Co", "Al", "Al", "Al", "Al", "Al", "Al", "Co", "Co", "Co", "Co", "Co", "Co", "Al", "Al", "Al", "Al", "Al", "Al", "Co", "Co", "Co", "Co", "Co", "Co", "Al", "Al", "Al", "Al", "Al", "Al", "Co", "Co", "Co", "Co", "Co", "Co"], "positions_angstrom": [[-3.777, -6.3, 5.5], [-2.462, -3.681, 5.5], [-1.148, -1.063, 5.5], [-5.092, -8.918, 5.5], [-5.296, -7.176, 6.269], [-3.981, -4.558, 6.269], [-2.666, -1.94, 6.269], [-1.351, 0.678, 6.269], [-5.852, -3.619, 6.782], [-4.537, -1.0, 6.782], [-3.222, 1.618, 6.782], [-7.166, -6.237, 6.782], [-7.77, -4.294, 7.394], [-6.456, -1.676, 7.394], [-5.141, 0.942, 7.394], [-9.085, -6.913, 7.394], [-4.557, -5.908, 8.01], [-3.243, -3.289, 8.01], [-1.928, -0.671, 8.01], [-5.872, -8.526, 8.01], [-6.497, -6.573, 8.775], [-5.182, -3.955, 8.775], [-3.867, -1.337, 8.775], [-2.552, 1.282, 8.775], [-7.12, -2.982, 9.154], [-5.805, -0.364, 9.154], [-4.491, 2.255, 9.154], [-8.435, -5.6, 9.154], [-3.85, -6.257, 10.002], [-2.54, -3.637, 10.031], [-1.23, -1.027, 10.031], [-5.17, -8.885, 10.002], [-5.782, -5.292, 10.434], [-4.464, -2.67, 10.474], [-3.154, -0.062, 10.474], [-7.098, -7.912, 10.434], [-7.738, -5.95, 11.196], [-6.413, -3.329, 11.216], [-5.101, -0.718, 11.256], [-3.791, 1.895, 11.216], [-3.18, -4.97, 11.694], [-1.873, -2.338, 11.743], [-5.802, -10.192, 11.693], [-4.485, -7.583, 11.656], [-5.132, -5.634, 12.586], [-3.82, -3.016, 12.683], [-2.492, -0.373, 12.683], [-6.435, -8.229, 12.584], [-7.04, -4.68, 12.73], [-5.747, -2.054, 12.822], [-4.415, 0.598, 12.821], [-8.34, -7.269, 12.73], [-8.884, -5.375, 13.664], [-7.569, -2.899, 13.698], [-6.217, -0.157, 13.768], [-10.082, -7.909, 13.699], [-13.29, -11.802, 15.817], [-11.618, -8.474, 15.818], [-15.071, -15.384, 16.025], [-10.688, -13.206, 15.743], [-8.937, -9.722, 15.743], [-12.395, -16.726, 15.805], [-12.892, -14.32, 15.87], [-11.086, -10.825, 16.016], [-9.363, -7.291, 15.872], [-15.342, -13.022, 15.588], [-13.742, -9.492, 15.668], [-11.867, -6.106, 15.579], [-14.16, -13.631, 17.802], [-12.445, -10.143, 17.824], [-10.672, -6.684, 17.804], [-11.524, -14.969, 17.758], [-9.751, -11.496, 17.816], [-8.023, -7.999, 17.758], [-11.973, -12.574, 17.824], [-10.213, -9.069, 17.824], [-13.708, -16.066, 17.87], [-14.596, -11.252, 17.786], [-12.84, -7.755, 17.786], [-16.359, -14.734, 17.824], [-13.28, -11.91, 19.785], [-11.527, -8.418, 19.785], [-15.033, -15.4, 19.785], [-10.673, -13.219, 19.785], [-8.92, -9.728, 19.785], [-12.426, -16.71, 19.785], [-12.853, -14.31, 19.785], [-11.1, -10.819, 19.785], [-9.347, -7.328, 19.785], [-15.46, -13.0, 19.785], [-13.707, -9.509, 19.785], [-11.954, -6.018, 19.785], [-14.156, -13.655, 21.777], [-12.403, -10.164, 21.777], [-10.65, -6.673, 21.777], [-11.549, -14.964, 21.777], [-9.796, -11.473, 21.777], [-8.043, -7.982, 21.777], [-11.976, -12.564, 21.777], [-10.223, -9.073, 21.777], [-13.729, -16.055, 21.777], [-14.583, -11.255, 21.777], [-12.83, -7.764, 21.777], [-16.336, -14.746, 21.777]]}, "run_times": ["search of a film's placings with PET-MAD (104 atoms): 56 s on 16 vCPUs (AMD EPYC).", "r²SCAN+rVV10 relaxation of a slab, 5 runs (48 to 104 atoms): 43 to 350 s each on 16 vCPUs (AMD EPYC, Intel Xeon)."]}